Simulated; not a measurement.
{"formula": "Pd3Pt5", "space_group": "P4/mmm", "property": "band gap", "method": {"name": "HSE06, without phonons or spin–orbit coupling", "program": "dft", "known_error": "In our tests HSE06 closed several narrow gaps, of up to 0.3 eV, and an optical one of 0.75 eV. A zero can also be false where the real crystal has a lower symmetry."}, "caution": "The crystal's structure or ground state is in some doubt; see the notes after the results.", "values": {"band_gap_eV": 0.0}, "structure": {"cell": {"a": 2.771, "c": 15.78}, "sites": [["Pd", "1a", 0, 0, 0], ["Pd", "2h", 0.5, 0.5, 0.3753], ["Pt", "1b", 0, 0, 0.5], ["Pt", "2g", 0, 0, 0.2506], ["Pt", "2h", 0.5, 0.5, 0.1249]], "relaxed_in": "r²SCAN", "starting_structure": "a calculated one from the Alexandria database"}, "ground_state": {"method": "r²SCAN", "program": "dft", "energy_above_hull_meV_per_atom": 13, "band_gap_eV": 0.0, "magnetic_order": "ferromagnetic", "kind_of_order_is_decided_in_this_method": false}, "notes_on_the_results": {"notes": ["Neither spin has a gap at the Fermi level in HSE06.", "The remaining notes are on the crystal's structure and ground state.", "The crystal lies 13 meV per atom above another structure of this formula, one from Alexandria in space group R-3m.", "The magnetic order is undecided, since the lowest states are too close to rank with confidence. DFT often gives a metal weak moments that the real one lacks, so this one's may not be real.", "The ground state leaves out spin–orbit coupling, which is strong on Pt, and can change or remove the moments, and with them the order and any gap."]}, "run_times": {"this_property": ["HSE06 single point with band energies (8 atoms, 162 k-points, bands at 11 k-points, spin-polarised): 58 s on 16 vCPUs (AMD EPYC).", "HSE06 single point (8 atoms, 162 k-points, spin-polarised): 46 s on 16 vCPUs (AMD EPYC).", "Together these used 28 vCPU-minutes."]}}